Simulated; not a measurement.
{"formula": "KMgCl3", "space_group": "P4/mbm", "property": "spin–orbit splittings at the band edges", "method": {"name": "r²SCAN with spin–orbit coupling", "program": "dft", "known_error": "In our tests on 11 semiconductors with no atom heavier than tellurium, r²SCAN's split-off energies were typically 5% under the measured ones (in Carrier and Wei, arXiv:cond-mat/0403409), while its gaps are usually too narrow, and its spin splittings have had only one test against measurement (Sakano et al., arXiv:1205.3005)."}, "notes": ["The bands, and so the gap, were made self-consistent with spin–orbit coupling, with no atom moved.", "The crystal has an inversion, which with time reversal keeps every level twofold, so no band's spins are split.", "The remaining notes are on the crystal's structure and ground state.", "The gap of a halide in r²SCAN is typically 25 to 35% too narrow, by our tests."], "caution": "The crystal's structure or ground state is in some doubt; see the notes after the results.", "structure": {"cell": {"a": 6.912, "c": 5.058}, "sites": [["K", "2c", 0, 0.5, 0.5], ["Mg", "2a", 0, 0, 0], ["Cl", "2b", 0, 0, 0.5], ["Cl", "4g", 0.2006, 0.7006, 0]], "relaxed_in": "r²SCAN", "starting_structure": "a calculated one from the Materials Cloud three-dimensional crystals database, as copied in the data set Massive Atomic Diversity"}, "values": {"r²SCAN_gap_without_the_coupling_eV": 5.46, "r²SCAN_gap_with_the_coupling_eV": 5.44, "valence_top_at": "Z", "conduction_bottom_at": "Γ", "valence_spin_splitting_meV": 0, "valence_spin_splitting_coefficient_α_eV_Å": 0, "conduction_spin_splitting_meV": 0, "conduction_spin_splitting_coefficient_α_eV_Å": 0}, "ground_state": {"method": "r²SCAN", "program": "dft", "energy_above_hull_meV_per_atom": 13, "magnetic_order": "none"}, "notes_on_the_results": {"notes": ["Without the coupling, neither edge is a threefold level that lies clear of the other bands, so no split-off energy is given.", "The remaining notes are on the crystal's structure and ground state.", "The crystal lies 13 meV per atom above another structure of this formula, one from Alexandria in space group Pnma."]}, "run_times": {"this_property": ["r²SCAN+SOC single point with band energies (10 atoms, 48 k-points, with a search for the band edges over many further k-points): 12 s on 16 vCPUs (AMD EPYC)."]}}